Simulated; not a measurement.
{"formula": "HfZrON2", "space_group": "I4mm", "property": "second-order optical susceptibility", "method": {"name": "r²SCAN perturbation theory to third order, for the electrons at low frequency with the ions held", "program": "The DFT code, with our own scripts for the figures over directions", "known_error": "In our tests on 17 crystals with gaps over 1.5 eV in r²SCAN, a main entry was typically 15% from the one measured with infrared light and at worst 3 times it, in NaNO₂, and small entries were far rougher."}, "notes": ["The response has local fields but no excitons, and keeps r²SCAN's own gap, which is about 2.2 eV on its k-mesh, though a mesh can miss the band edges.", "d is half of χ⁽²⁾, in Voigt's notation with x, y and z along a, b and c. Symmetry, and Kleinman's at low frequency, gives the entries that aren't listed, and all change sign in the inverted crystal.", "A powder's d is Kurtz and Perry's root mean square over orientations, which ignores phase matching. The largest d is a size, without its sign.", "Miller's ratio is the powder's d over the cube of the mean linear susceptibility.", "The values leave out spin–orbit coupling.", "The remaining notes are on the crystal's structure and ground state.", "The gap in r²SCAN is typically 20 to 30% too narrow, by our tests."], "structure": {"cell": {"a": 4.001, "c": 10.955}, "sites": [["Hf", "2a", 0, 0, 0], ["Zr", "2a", 0, 0, 0.3565], ["O", "2a", 0, 0, 0.1773], ["N", "4b", 0, 0.5, 0.4302]], "relaxed_in": "r²SCAN", "starting_structure": "a calculated one from the Open Quantum Materials Database"}, "values": {"powder_d_pm_per_V": 2.61, "largest_d_with_pump_and_harmonic_polarised_alike_pm_per_V": 2.87, "light_polarised_for_that_d": "at θ = 59° from z, at any φ", "d_pm_per_V": {"d31": 2.78, "d33": -2.14}, "refractive_indices_for_light_polarised": {"across c": 2.381, "along c": 2.005}, "miller_ratio_pm_per_V": 0.037}, "ground_state": {"method": "r²SCAN", "program": "dft", "energy_above_hull_meV_per_atom": 50, "magnetic_order": "none"}, "notes_on_the_results": {"notes": ["The remaining notes are on the crystal's structure and ground state.", "The crystal's relaxation began in space group Cm with 5 atoms in the primitive cell, and ended within 0.03 Å of the higher symmetry of space group I4mm."]}, "run_times": {"this_property": ["r²SCAN DFPT Raman tensors and χ⁽²⁾ with their ground state (5 atoms, 6×6×6 k-mesh, 8×8×8 k-mesh for the density and further k-points of its own for the field's response): 59 s on 16 vCPUs (Intel Xeon)."]}}